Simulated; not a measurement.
{"formula": "ZrSiO4", "space_group": "I4_1/amd", "property": "the elastic constants, and the bulk, shear and Young's moduli", "method": {"name": "small strains, starting from the crystal as relaxed in BEEF-vdW", "program": "VASP 6.6.1", "run_in": "BEEF-vdW", "as_run": ["VASP strained the relaxed crystal, in BEEF-vdW."], "in_general": "The cell is strained slightly along each independent direction, its atoms are relaxed, and the elastic constants are read from the stresses, in the ground state's own method and magnetic order. The moduli are Hill's means for a dense polycrystal at 0 K. They say how a perfect crystal gives at first, and nothing of when it yields or breaks. Our DFT code, VASP or ABINIT gives the forces and stresses, and our own scripts fit the constants to them. Outside our DFT code they also relax the atoms, and they correct VASP's stress for its cutoff."}, "notes": ["VASP strained the relaxed crystal, in BEEF-vdW."], "values": {"bulk_modulus_in_GPa": 201, "shear_modulus_in_GPa": 97, "Young's_modulus_in_GPa": 252}, "structure": {"origin_choice": 2, "cell": {"a": 6.681, "c": 6.038}, "sites": [["Zr", "4a", 0, 0.75, 0.125], ["Si", "4b", 0, 0.25, 0.375], ["O", "16h", 0, 0.0664, 0.1957]], "relaxed_in": "BEEF-vdW", "starting_structure": "a measured one from the Crystallography Open Database"}, "notes_on_the_results": {"notes": ["Elastic constants in GPa (atoms relaxed under strains of about 1%, x along a and y in the plane of a and b): C₁₁ = 368, C₁₂ = 54.1, C₁₃ = 141, C₃₃ = 435, C₄₄ = 100, C₆₆ = 47.7.", "A polycrystal, by Hill's mean: bulk modulus 201 GPa, shear modulus 97.5 GPa, Young's modulus 252 GPa, Poisson's ratio 0.29."]}, "run_times": {"this_calculation": ["The learned potential PET-OMat, finite-difference Hessian to precondition DFT's relaxation, 4 runs (12 atoms): 7 to 9 s each on 4 vCPUs (AMD EPYC), summing to 32 s.", "VASP, BEEF-vdW relaxation in a fixed cell for the elastic constants, 4 runs (12 atoms, 5×5×5 k-mesh): from 1.7 min (2 steps) to 13 min (3 steps) on 16 vCPUs (AMD EPYC), summing to 21 min.", "Together these used 5.6 vCPU-hours."]}}